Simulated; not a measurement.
{"series": "A free film of θ (C2/m) Al2O3 with (001) faces, 6 layers of cations thick, in a 2×1 cell, at its crystal's own lattice, with n × (H2O taken up) on each face of the cell", "what_changes": "the number n", "about": "These values are gathered from the members' own records, and the series may have further members that aren't given here. A pair of members is compared in the methods that have both. The methods disagree on it if two put it in opposite orders, each by more than any stated margin, and it's otherwise too close to tell if one is within that margin. Signs are counted likewise. A percentage is null where the mean size is within the margin. Agreement between methods doesn't show that they're right.", "quantities": [{"quantity": "the mean surface energy of its two faces, against free H2O at 0 K, in J/m²", "methods_and_checks": ["Single points, in VASP unless another code is named, on r²SCAN+rVV10 structures that the learned potential PET-MAD searched, at 0 K with static nuclei. One-shot HSE06 is HSE06's energy and levels on r²SCAN+rVV10's orbitals, without self-consistency. r²SCAN+rVV10's adsorption energies of water, with no vibrations, against 10 heats measured on oxides' powders: 39% off on average (our mark is 25%), and 10 are too large in size; the changes between them are 59% off (mark 50%), and 26 of 33 go the right way. This missed our marks. r²SCAN+rVV10's adsorption energies of water and ammonia, with no vibrations, against 6 from thermal desorption off single faces of TiO2 and MgO: 24% off on average (our mark is 25%), and 5 are too large in size; the changes between them are 40% off (mark 50%), and 6 of 6 go the right way. This met our marks. r²SCAN+rVV10's surface energies with water, against 7 measured on powders: 62% off on average (our mark is 25%), and 0 are too large in size; the changes between them are 92% off (mark 50%), and 13 of 17 go the right way. This missed our marks. A search with twice the effort, from another seed, found a lower form, by over 0.02 J/m², in 3 of 34 films with an ending or moved ions that keep their phase. The largest gain was 0.09 J/m², or 8% of their mean surface energy. The records give the forms so found, but a film with no such start may have missed as much."], "members": [{"member": "n = 1", "note": "It lies on another cut of the crystal than the one that breaks the fewest bonds, on which it ended higher or left its phase. Like films may lie on either cut, and a difference between them can be mainly due to that.", "r²SCAN+rVV10": 0.775, "r²SCAN": 0.627, "PBEsol": 0.562, "LDA": 0.529, "one-shot HSE06": 0.571}, {"member": "n = 2", "note": "It lies on another cut of the crystal than the one that breaks the fewest bonds, on which it ended higher or left its phase. Like films may lie on either cut, and a difference between them can be mainly due to that.", "r²SCAN+rVV10": -0.195, "r²SCAN": -0.273, "PBEsol": -0.246, "LDA": -0.434, "one-shot HSE06": -0.218}, {"member": "n = 3", "note": "It lies on another cut of the crystal than the one that breaks the fewest bonds, on which it ended higher or left its phase. Like films may lie on either cut, and a difference between them can be mainly due to that. Some of its molecules are on no cation, and its levels depend on how those are turned, so they aren't compared.", "r²SCAN+rVV10": -0.513, "r²SCAN": -0.54, "PBEsol": -0.54, "LDA": -0.854, "one-shot HSE06": -0.427}, {"member": "n = 5", "note": "It lies on another cut of the crystal than the one that breaks the fewest bonds, on which it ended higher or left its phase. Like films may lie on either cut, and a difference between them can be mainly due to that. Some of its molecules are on no cation, and its levels depend on how those are turned, so they aren't compared.", "r²SCAN+rVV10": -1.247, "r²SCAN": -1.169, "PBEsol": -1.253, "LDA": -1.884, "one-shot HSE06": -0.937}], "agreement": {"margin": 0.02, "all methods": {"on_each_member's_sign": {"agree": 4, "disagree": 0}, "on_each_pair's_order": {"agree": 6, "disagree": 0}}, "r²SCAN against r²SCAN+rVV10": {"on_each_member's_sign": {"agree": 4, "disagree": 0}, "on_each_pair's_order": {"agree": 6, "disagree": 0}, "mean_difference": -0.0437, "mean_absolute_difference_as_percent_of_the_mean_size": 12.1, "mean_absolute_difference_in_changes_between_members_as_percent_of_their_mean_size": 11.4}, "PBEsol against r²SCAN+rVV10": {"on_each_member's_sign": {"agree": 4, "disagree": 0}, "on_each_pair's_order": {"agree": 6, "disagree": 0}, "mean_difference": -0.0742, "mean_absolute_difference_as_percent_of_the_mean_size": 10.9, "mean_absolute_difference_in_changes_between_members_as_percent_of_their_mean_size": 10.1}, "LDA against r²SCAN+rVV10": {"on_each_member's_sign": {"agree": 4, "disagree": 0}, "on_each_pair's_order": {"agree": 6, "disagree": 0}, "mean_difference": -0.366, "mean_absolute_difference_as_percent_of_the_mean_size": 53.6, "mean_absolute_difference_in_changes_between_members_as_percent_of_their_mean_size": 20.2}, "one-shot HSE06 against r²SCAN+rVV10": {"on_each_member's_sign": {"agree": 4, "disagree": 0}, "on_each_pair's_order": {"agree": 6, "disagree": 0}, "mean_difference": 0.0423, "mean_absolute_difference_as_percent_of_the_mean_size": 22.8, "mean_absolute_difference_in_changes_between_members_as_percent_of_their_mean_size": 25.9}}}, {"quantity": "the film's energy over the compound's usual crystal, against free H2O at 0 K, in meV per cation", "methods_and_checks": ["Single points, in VASP unless another code is named, on r²SCAN+rVV10 structures that the learned potential PET-MAD searched, at 0 K with static nuclei. One-shot HSE06 is HSE06's energy and levels on r²SCAN+rVV10's orbitals, without self-consistency. r²SCAN+rVV10's adsorption energies of water, with no vibrations, against 10 heats measured on oxides' powders: 39% off on average (our mark is 25%), and 10 are too large in size; the changes between them are 59% off (mark 50%), and 26 of 33 go the right way. This missed our marks. r²SCAN+rVV10's adsorption energies of water and ammonia, with no vibrations, against 6 from thermal desorption off single faces of TiO2 and MgO: 24% off on average (our mark is 25%), and 5 are too large in size; the changes between them are 40% off (mark 50%), and 6 of 6 go the right way. This met our marks. r²SCAN+rVV10's surface energies with water, against 7 measured on powders: 62% off on average (our mark is 25%), and 0 are too large in size; the changes between them are 92% off (mark 50%), and 13 of 17 go the right way. This missed our marks. A search with twice the effort, from another seed, found a lower form, by over 0.02 J/m², in 3 of 34 films with an ending or moved ions that keep their phase. The largest gain was 0.09 J/m², or 8% of their mean surface energy. The records give the forms so found, but a film with no such start may have missed as much."], "members": [{"member": "n = 1", "note": "It lies on another cut of the crystal than the one that breaks the fewest bonds, on which it ended higher or left its phase. Like films may lie on either cut, and a difference between them can be mainly due to that.", "r²SCAN+rVV10": 214.8, "r²SCAN": 166.0, "PBEsol": 194.6, "LDA": 221.8, "one-shot HSE06": 146.6}, {"member": "n = 2", "note": "It lies on another cut of the crystal than the one that breaks the fewest bonds, on which it ended higher or left its phase. Like films may lie on either cut, and a difference between them can be mainly due to that.", "r²SCAN+rVV10": 42.2, "r²SCAN": 6.1, "PBEsol": 51.0, "LDA": 50.7, "one-shot HSE06": 6.4}, {"member": "n = 3", "note": "It lies on another cut of the crystal than the one that breaks the fewest bonds, on which it ended higher or left its phase. Like films may lie on either cut, and a difference between them can be mainly due to that. Some of its molecules are on no cation, and its levels depend on how those are turned, so they aren't compared.", "r²SCAN+rVV10": -14.3, "r²SCAN": -41.3, "PBEsol": -1.4, "LDA": -24.1, "one-shot HSE06": -30.8}, {"member": "n = 5", "note": "It lies on another cut of the crystal than the one that breaks the fewest bonds, on which it ended higher or left its phase. Like films may lie on either cut, and a difference between them can be mainly due to that. Some of its molecules are on no cation, and its levels depend on how those are turned, so they aren't compared.", "r²SCAN+rVV10": -144.8, "r²SCAN": -153.2, "PBEsol": -128.1, "LDA": -207.2, "one-shot HSE06": -121.5}], "agreement": {"margin": 3.0, "all methods": {"on_each_member's_sign": {"agree": 3, "disagree": 0, "too_close_to_tell": 1}, "on_each_pair's_order": {"agree": 6, "disagree": 0}}, "r²SCAN against r²SCAN+rVV10": {"on_each_member's_sign": {"agree": 4, "disagree": 0}, "on_each_pair's_order": {"agree": 6, "disagree": 0}, "mean_difference": -30.1, "mean_absolute_difference_as_percent_of_the_mean_size": 28.9, "mean_absolute_difference_in_changes_between_members_as_percent_of_their_mean_size": 11.5}, "PBEsol against r²SCAN+rVV10": {"on_each_member's_sign": {"agree": 3, "disagree": 0, "too_close_to_tell": 1}, "on_each_pair's_order": {"agree": 6, "disagree": 0}, "mean_difference": 4.55, "mean_absolute_difference_as_percent_of_the_mean_size": 14.1, "mean_absolute_difference_in_changes_between_members_as_percent_of_their_mean_size": 10.1}, "LDA against r²SCAN+rVV10": {"on_each_member's_sign": {"agree": 4, "disagree": 0}, "on_each_pair's_order": {"agree": 6, "disagree": 0}, "mean_difference": -14.2, "mean_absolute_difference_as_percent_of_the_mean_size": 21.1, "mean_absolute_difference_in_changes_between_members_as_percent_of_their_mean_size": 20.2}, "one-shot HSE06 against r²SCAN+rVV10": {"on_each_member's_sign": {"agree": 4, "disagree": 0}, "on_each_pair's_order": {"agree": 6, "disagree": 0}, "mean_difference": -24.3, "mean_absolute_difference_as_percent_of_the_mean_size": 34.6, "mean_absolute_difference_in_changes_between_members_as_percent_of_their_mean_size": 25.9}}}, {"quantity": "the film's gap, in eV", "methods_and_checks": ["Single points, in VASP unless another code is named, on r²SCAN+rVV10 structures that the learned potential PET-MAD searched, at 0 K with static nuclei. One-shot HSE06 is HSE06's energy and levels on r²SCAN+rVV10's orbitals, without self-consistency. The crystals' ionisation energies in HSE06, one-shot or self-consistent, against 9 from photoemission on oxides and GaN: 7% off on average (our mark is 10%), and 3 are too large in size; the changes between them are 71% off (mark 50%), and 24 of 27 go the right way. This missed our marks. A search with twice the effort, from another seed, found a lower form, by over 0.02 J/m², in 3 of 34 films with an ending or moved ions that keep their phase. The largest gain was 0.09 J/m², or 8% of their mean surface energy. The records give the forms so found, but a film with no such start may have missed as much. With hydrogen on the faces, the levels depend on which of several nearly tied arrangements is lowest. In 33 of our first 94 watered films with several forms, those within 0.1 eV of each other differed by over 0.5 eV in the vacuum's step, and by up to 1.9 eV, or 30% of an ionisation energy. One-shot gaps are wider than self-consistent ones by 10% in TiO2, 32% in CeO2, and within 5% of them in our other compounds that had both."], "members": [{"member": "n = 1", "note": "It lies on another cut of the crystal than the one that breaks the fewest bonds, on which it ended higher or left its phase. Like films may lie on either cut, and a difference between them can be mainly due to that.", "r²SCAN+rVV10": 5.02, "one-shot HSE06": 6.07}, {"member": "n = 2", "note": "It lies on another cut of the crystal than the one that breaks the fewest bonds, on which it ended higher or left its phase. Like films may lie on either cut, and a difference between them can be mainly due to that.", "r²SCAN+rVV10": 4.99, "one-shot HSE06": 5.85}, {"member": "n = 3", "note": "It lies on another cut of the crystal than the one that breaks the fewest bonds, on which it ended higher or left its phase. Like films may lie on either cut, and a difference between them can be mainly due to that. Some of its molecules are on no cation, and its levels depend on how those are turned, so they aren't compared."}, {"member": "n = 5", "note": "It lies on another cut of the crystal than the one that breaks the fewest bonds, on which it ended higher or left its phase. Like films may lie on either cut, and a difference between them can be mainly due to that. Some of its molecules are on no cation, and its levels depend on how those are turned, so they aren't compared."}], "agreement": {"margin": 0.05, "one-shot HSE06 against r²SCAN+rVV10": {"on_each_member's_sign": {"agree": 2, "disagree": 0}, "on_each_pair's_order": {"agree": 0, "disagree": 0, "too_close_to_tell": 1}, "mean_difference": 0.955, "mean_absolute_difference_as_percent_of_the_mean_size": 19.1, "mean_absolute_difference_in_changes_between_members_as_percent_of_their_mean_size": null}}}, {"quantity": "the crystal's ionisation energy through the film's faces, as their mean, in eV", "methods_and_checks": ["Single points, in VASP unless another code is named, on r²SCAN+rVV10 structures that the learned potential PET-MAD searched, at 0 K with static nuclei. One-shot HSE06 is HSE06's energy and levels on r²SCAN+rVV10's orbitals, without self-consistency. The crystals' ionisation energies in HSE06, one-shot or self-consistent, against 9 from photoemission on oxides and GaN: 7% off on average (our mark is 10%), and 3 are too large in size; the changes between them are 71% off (mark 50%), and 24 of 27 go the right way. This missed our marks. A search with twice the effort, from another seed, found a lower form, by over 0.02 J/m², in 3 of 34 films with an ending or moved ions that keep their phase. The largest gain was 0.09 J/m², or 8% of their mean surface energy. The records give the forms so found, but a film with no such start may have missed as much. With hydrogen on the faces, the levels depend on which of several nearly tied arrangements is lowest. In 33 of our first 94 watered films with several forms, those within 0.1 eV of each other differed by over 0.5 eV in the vacuum's step, and by up to 1.9 eV, or 30% of an ionisation energy. One-shot gaps are wider than self-consistent ones by 10% in TiO2, 32% in CeO2, and within 5% of them in our other compounds that had both."], "members": [{"member": "n = 1", "note": "It lies on another cut of the crystal than the one that breaks the fewest bonds, on which it ended higher or left its phase. Like films may lie on either cut, and a difference between them can be mainly due to that.", "r²SCAN+rVV10": 7.39, "one-shot HSE06": 8.23}, {"member": "n = 2", "note": "It lies on another cut of the crystal than the one that breaks the fewest bonds, on which it ended higher or left its phase. Like films may lie on either cut, and a difference between them can be mainly due to that.", "r²SCAN+rVV10": 5.9, "one-shot HSE06": 6.75}, {"member": "n = 3", "note": "It lies on another cut of the crystal than the one that breaks the fewest bonds, on which it ended higher or left its phase. Like films may lie on either cut, and a difference between them can be mainly due to that. Some of its molecules are on no cation, and its levels depend on how those are turned, so they aren't compared."}, {"member": "n = 5", "note": "It lies on another cut of the crystal than the one that breaks the fewest bonds, on which it ended higher or left its phase. Like films may lie on either cut, and a difference between them can be mainly due to that. Some of its molecules are on no cation, and its levels depend on how those are turned, so they aren't compared."}], "agreement": {"margin": 0.05, "one-shot HSE06 against r²SCAN+rVV10": {"on_each_member's_sign": {"agree": 2, "disagree": 0}, "on_each_pair's_order": {"agree": 1, "disagree": 0}, "mean_difference": 0.845, "mean_absolute_difference_as_percent_of_the_mean_size": 12.7, "mean_absolute_difference_in_changes_between_members_as_percent_of_their_mean_size": 0.7}}}, {"quantity": "the energy of the change from the bare film, against free H2O at 0 K, in eV for each (H2O taken up)", "methods_and_checks": ["Single points, in VASP unless another code is named, on r²SCAN+rVV10 structures that the learned potential PET-MAD searched, at 0 K with static nuclei. One-shot HSE06 is HSE06's energy and levels on r²SCAN+rVV10's orbitals, without self-consistency. r²SCAN+rVV10's adsorption energies of water, with no vibrations, against 10 heats measured on oxides' powders: 39% off on average (our mark is 25%), and 10 are too large in size; the changes between them are 59% off (mark 50%), and 26 of 33 go the right way. This missed our marks. r²SCAN+rVV10's adsorption energies of water and ammonia, with no vibrations, against 6 from thermal desorption off single faces of TiO2 and MgO: 24% off on average (our mark is 25%), and 5 are too large in size; the changes between them are 40% off (mark 50%), and 6 of 6 go the right way. This met our marks. r²SCAN+rVV10's surface energies with water, against 7 measured on powders: 62% off on average (our mark is 25%), and 0 are too large in size; the changes between them are 92% off (mark 50%), and 13 of 17 go the right way. This missed our marks. A search with twice the effort, from another seed, found a lower form, by over 0.02 J/m², in 3 of 34 films with an ending or moved ions that keep their phase. The largest gain was 0.09 J/m², or 8% of their mean surface energy. The records give the forms so found, but a film with no such start may have missed as much."], "members": [{"member": "n = 1", "note": "It lies on another cut of the crystal than the one that breaks the fewest bonds, on which it ended higher or left its phase. Like films may lie on either cut, and a difference between them can be mainly due to that.", "r²SCAN+rVV10": -2.536, "r²SCAN": -2.393, "PBEsol": -2.448, "LDA": -2.937, "one-shot HSE06": -2.206}, {"member": "n = 2", "note": "It lies on another cut of the crystal than the one that breaks the fewest bonds, on which it ended higher or left its phase. Like films may lie on either cut, and a difference between them can be mainly due to that.", "r²SCAN+rVV10": -2.304, "r²SCAN": -2.156, "PBEsol": -2.086, "LDA": -2.495, "one-shot HSE06": -1.944}, {"member": "n = 3", "note": "It lies on another cut of the crystal than the one that breaks the fewest bonds, on which it ended higher or left its phase. Like films may lie on either cut, and a difference between them can be mainly due to that. Some of its molecules are on no cation, and its levels depend on how those are turned, so they aren't compared.", "r²SCAN+rVV10": -1.762, "r²SCAN": -1.627, "PBEsol": -1.6, "LDA": -1.963, "one-shot HSE06": -1.445}, {"member": "n = 5", "note": "It lies on another cut of the crystal than the one that breaks the fewest bonds, on which it ended higher or left its phase. Like films may lie on either cut, and a difference between them can be mainly due to that. Some of its molecules are on no cation, and its levels depend on how those are turned, so they aren't compared.", "r²SCAN+rVV10": -1.37, "r²SCAN": -1.245, "PBEsol": -1.264, "LDA": -1.617, "one-shot HSE06": -1.085}], "agreement": {"margin": 0.03, "all methods": {"on_each_member's_sign": {"agree": 4, "disagree": 0}, "on_each_pair's_order": {"agree": 6, "disagree": 0}}, "r²SCAN against r²SCAN+rVV10": {"on_each_member's_sign": {"agree": 4, "disagree": 0}, "on_each_pair's_order": {"agree": 6, "disagree": 0}, "mean_difference": 0.138, "mean_absolute_difference_as_percent_of_the_mean_size": 6.9, "mean_absolute_difference_in_changes_between_members_as_percent_of_their_mean_size": 1.9}, "PBEsol against r²SCAN+rVV10": {"on_each_member's_sign": {"agree": 4, "disagree": 0}, "on_each_pair's_order": {"agree": 6, "disagree": 0}, "mean_difference": 0.144, "mean_absolute_difference_as_percent_of_the_mean_size": 7.2, "mean_absolute_difference_in_changes_between_members_as_percent_of_their_mean_size": 11.0}, "LDA against r²SCAN+rVV10": {"on_each_member's_sign": {"agree": 4, "disagree": 0}, "on_each_pair's_order": {"agree": 6, "disagree": 0}, "mean_difference": -0.26, "mean_absolute_difference_as_percent_of_the_mean_size": 13.0, "mean_absolute_difference_in_changes_between_members_as_percent_of_their_mean_size": 16.7}, "one-shot HSE06 against r²SCAN+rVV10": {"on_each_member's_sign": {"agree": 4, "disagree": 0}, "on_each_pair's_order": {"agree": 6, "disagree": 0}, "mean_difference": 0.323, "mean_absolute_difference_as_percent_of_the_mean_size": 16.2, "mean_absolute_difference_in_changes_between_members_as_percent_of_their_mean_size": 5.9}}}, {"quantity": "the mean surface stress, in N/m", "methods_and_checks": ["Single points, in VASP unless another code is named, on r²SCAN+rVV10 structures that the learned potential PET-MAD searched, at 0 K with static nuclei. One-shot HSE06 is HSE06's energy and levels on r²SCAN+rVV10's orbitals, without self-consistency. It hasn't been checked against measurements. A search with twice the effort, from another seed, found a lower form, by over 0.02 J/m², in 3 of 34 films with an ending or moved ions that keep their phase. The largest gain was 0.09 J/m², or 8% of their mean surface energy. The records give the forms so found, but a film with no such start may have missed as much."], "members": [{"member": "n = 1", "note": "It lies on another cut of the crystal than the one that breaks the fewest bonds, on which it ended higher or left its phase. Like films may lie on either cut, and a difference between them can be mainly due to that.", "r²SCAN+rVV10": -2.3}, {"member": "n = 2", "note": "It lies on another cut of the crystal than the one that breaks the fewest bonds, on which it ended higher or left its phase. Like films may lie on either cut, and a difference between them can be mainly due to that.", "r²SCAN+rVV10": -1.67}, {"member": "n = 3", "note": "It lies on another cut of the crystal than the one that breaks the fewest bonds, on which it ended higher or left its phase. Like films may lie on either cut, and a difference between them can be mainly due to that. Some of its molecules are on no cation, and its levels depend on how those are turned, so they aren't compared.", "r²SCAN+rVV10": -1.43}, {"member": "n = 5", "note": "It lies on another cut of the crystal than the one that breaks the fewest bonds, on which it ended higher or left its phase. Like films may lie on either cut, and a difference between them can be mainly due to that. Some of its molecules are on no cation, and its levels depend on how those are turned, so they aren't compared.", "r²SCAN+rVV10": -1.6}]}]}